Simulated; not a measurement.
{"defect": "H in place of O", "place": "1.8 Å from the electrode's outer plane at interface 1", "stack": "monoclinic ZrO₂(010) between TiN(001) electrodes", "series": ["H in place of O, in a stack of monoclinic ZrO₂(010) between TiN(001) electrodes, by its depth", "Impurities in place of O at interface 1, in a stack of monoclinic ZrO₂(010) between TiN(001) electrodes, by the element", "H in place of O at the interface, for monoclinic ZrO₂ between electrodes, by the electrode"], "model": "The clean cell has 288 atoms and an area of 108 Å², with sides of 10.7 and 10.8 Å. It repeats the electrode and the oxide with no vacuum, so it's a shorted capacitor with two interfaces, whose outer planes of metal are 21.6 Å apart. The electrode is 5 atomic planes of rock-salt TiN(001). It's strained by +3.3% and −2.3% in the plane, to fit the oxide, which has r²SCAN's lattice. The oxide has its exact formula, with no further oxygen for the electrode. From interface 1 to 2, its planes of 8 cations have 12, 12, 16, 16, 16, 16, 13 and 11 O atoms before, between and after them. The electrode has drawn O outwards, so that the oxide's outer layers are rebuilt and have O vacancies of their own. The learned potential PET-MAD annealed its faces from 2200 K, with springs that kept the electrode whole and the layers from mixing. r²SCAN took the lowest of 3 such stacks, tried 14 local disturbances on it (none of the last round lowered it by over 0.06 eV), and relaxed its atoms and period. It is one model, and a real interface has many structures. This stack's scavenging energies on an inner site of N are for the electrode's middle plane. ", "method": "Plane-wave PAW DFT in our DFT code, with waves that fade out about a cutoff of 510 eV and end at 561, a shifted 2×2×1 k-mesh and 0.2 eV of Gaussian smearing, extrapolated to none. The meta-GGA r²SCAN relaxed all the atoms. The screened hybrid HSE06, the meta-GGA LAK and the GGA PBEsol are single points on its structures. Each functional's last run had a search for lower electronic states, and a free spin unless a note says otherwise. A hybrid gives the oxide the widest gap of these, and is the least suited to the metal. The learned potential PET-MAD relaxed 14 starts at this site. r²SCAN relaxed 1 of the resulting forms. Before r²SCAN's lowest form was chosen, another learned potential relaxed 64 distortions of the best so far, and r²SCAN relaxed 2 of the new forms that it gave. The lattice is the clean stack's. Every formation energy includes r²SCAN's step to a 4×4×1 mesh, which is −0.01 eV. The oxide's band edges are its bulk's in the same functional, lined up by the potential at its inner atoms. The cell is neutral, so any charge on the defect comes from the electrodes, whose Fermi level sets it. Every value is for this cell's 9.2 × 10¹³ defects per cm², with no correction to a lone defect. Inside the oxide that density favours smaller charges, lowers a positive defect's levels and raises a negative one's. No value has vibrations or temperature.", "known_errors": "Against 10 measured barriers for electrons, in stacks with stoichiometric interfaces, HSE06 was 1.34 eV off on average (42% of their size), mostly too low. That failed our check, as it did no better between like cases than predicting no change. Against 8 measured barriers for electrons, in stacks with oxidised interfaces, HSE06 was 0.80 eV off on average (25% of their size), mostly too low. That failed our check, as it did no better between like cases than predicting no change. A defect's shift of the barrier had the measured sign in 9 of 9 cases in HSE06, as a median over sites, though 7 of those medians were under 0.1 eV. No formation energy or size of a shift was checked. Where this model's barriers differ from a real gate's, a defect inside the oxide can take another charge there, and its energy differs by about its charge times that. In r²SCAN, doubling the cell's area (at one k-point) lowered the formation energies of charged defects inside the oxide by 0.07 to 0.21 eV in HfO₂ (four cases, averaging 3.5% of their mean size) and by 0.4 to 0.5 eV in SiO₂ (three, 23%). It moved two in amorphous Al₂O₃ by −0.1 and +0.7 eV, the second of which had rebuilt the small cell's glass, and two at an interface by up to 0.06 eV. A harder search, from other random starts, agreed within 0.02 eV in 22 of 23 sampled cases, and lowered one O vacancy in a glass by 1.4 eV (23%). Both used only PET-MAD. Further starts from another learned potential lowered 5 of 50 cases by over 0.1 eV, by a median of 0.4 eV (19%) and up to 4.8, and the method says whether this case had those. No search annealed, so a lower form can still be missed, above all in a glass.", "notes": ["In LAK, r²SCAN and PBEsol the oxide's inner atoms hold a little charge at the Fermi level, in the tails of the electrode's states or in states of their own."], "conventions": "A formation energy exchanges atoms with H₂ molecules and O₂ molecules. Edges and peaks count from the Fermi level, and the near atoms' places from the defect, with z rising through the oxide from interface 1 to 2. The barrier runs from the Fermi level to the oxide's conduction edge. The bands' shift fades towards a far electrode because the two are shorted. The barrier's shift follows that of the bands back to the nearer interface, and a positive one raises the electrode's effective work function. A peak is one in the density of Kohn–Sham states on the oxide's atoms near the defect, between −5 and +2.8 eV, and isn't a charge transition level. An orbital of both spins that lay wholly on those atoms would count as two states.", "the_site_in_the_clean_stack_in_r²SCAN": [{"atom": "O124", "bonds_angstrom": ["Zr 1.95", "Zr 2.03", "Ti 2.07"], "bader_charge": -1.3}], "formation_energy_eV": {"HSE06": 4.94, "LAK": 5.07, "r²SCAN": 5.07, "PBEsol": 4.71}, "electron_barrier_of_the_clean_interface_eV": {"HSE06": 0.57, "LAK": 0.39, "r²SCAN": 0.38, "PBEsol": 0.32}, "shift_of_that_barrier_eV": {"HSE06": -0.09, "LAK": -0.05, "r²SCAN": -0.06, "PBEsol": -0.04}, "agreement_of_the_functionals": {"formation_energy": "the same sign in all, with a spread of 0.36 eV, or 7% of its mean size", "shift_of_the_barrier": "the same sign in all, with a spread of 0.05 eV, or 83% of its mean size"}, "relaxed_structure": {"r²SCAN": {"bonds_angstrom": {"H289": {"Ti105": 1.95, "Zr130": 2.04, "Zr136": 2.11}}, "largest_move_of_a_host_atom_angstrom": {"within 5 Å": 0.11, "beyond": 0.12}, "near_atoms_angstrom": {"H289": [0.0, 0.0, 0.0], "Ti105": [-0.08, 0.04, -1.94], "Zr130": [-1.92, 0.56, 0.38], "Zr136": [2.05, -0.23, 0.41], "N101": [1.95, -0.38, -1.78], "N102": [-0.42, -2.09, -1.88], "N106": [-2.16, 0.48, -1.78], "O150": [1.51, -0.05, 2.42], "O142": [-1.42, 0.49, 2.43], "O128": [2.27, 1.75, 0.16], "N98": [0.21, 2.17, -1.9], "O125": [1.69, -2.36, 0.35], "O126": [-2.49, -1.55, 0.2], "O127": [-1.93, 2.67, 0.36], "Ti104": [2.26, 1.76, -1.9], "Ti118": [-2.41, -1.73, -1.9], "Ti113": [1.6, -2.56, -1.84]}}}, "other_minima_without_the_electronic_search": {"r²SCAN": [{"eV_higher": 0.23, "bonded_to": "three Zr"}, {"eV_higher": 0.37, "bonded_to": "two Zr and one Ti"}]}, "electrons": {"HSE06": {"oxide_edges_nearest_the_defect_in_the_clean_stack_eV": {"valence": -4.64, "conduction": 0.57}, "those_edges_as_the_layer_of_defects_shifts_them_eV": {"valence": -4.7, "conduction": 0.51}, "peaks_that_it_adds_in_that_gap": "none found", "bader_electrons_gained_by_the_electrode": 0.3, "bader_charges": {"H289": -0.66, "Ti105": 1.79, "Zr130": 2.42, "Zr136": 2.53}, "their_changes_from_the_clean_stack": {"Ti105": -0.13, "Zr130": -0.16, "Zr136": -0.1}, "spin_on_the_near_atoms_muB": 0.01, "shift_of_the_oxide's_bands_eV_by_distance_from_that_interface": {"5 Å": -0.06, "8 Å": -0.06, "11 Å": -0.05, "14 Å": -0.04, "17 Å": -0.03}}, "LAK": {"oxide_edges_nearest_the_defect_in_the_clean_stack_eV": {"valence": -3.9, "conduction": 0.39}, "those_edges_as_the_layer_of_defects_shifts_them_eV": {"valence": -3.93, "conduction": 0.35}, "peaks_that_it_adds_in_that_gap": "none found", "bader_electrons_gained_by_the_electrode": 0.27, "bader_charges": {"H289": -0.69, "Ti105": 1.83, "Zr130": 2.42, "Zr136": 2.54}, "their_changes_from_the_clean_stack": {"Ti105": -0.1, "Zr130": -0.15, "Zr136": -0.1}, "spin_on_the_near_atoms_muB": 0.0, "shift_of_the_oxide's_bands_eV_by_distance_from_that_interface": {"5 Å": -0.03, "8 Å": -0.04, "11 Å": -0.03, "14 Å": -0.03, "17 Å": -0.02}}, "r²SCAN": {"oxide_edges_nearest_the_defect_in_the_clean_stack_eV": {"valence": -3.78, "conduction": 0.38}, "those_edges_as_the_layer_of_defects_shifts_them_eV": {"valence": -3.81, "conduction": 0.34}, "peaks_that_it_adds_in_that_gap": "none found", "bader_electrons_gained_by_the_electrode": 0.27, "bader_charges": {"H289": -0.66, "Ti105": 1.76, "Zr130": 2.38, "Zr136": 2.5}, "their_changes_from_the_clean_stack": {"Ti105": -0.11, "Zr130": -0.15, "Zr136": -0.1}, "spin_on_the_near_atoms_muB": 0.0, "shift_of_the_oxide's_bands_eV_by_distance_from_that_interface": {"5 Å": -0.04, "8 Å": -0.04, "11 Å": -0.04, "14 Å": -0.03, "17 Å": -0.02}}, "PBEsol": {"oxide_edges_nearest_the_defect_in_the_clean_stack_eV": {"valence": -3.27, "conduction": 0.32}, "those_edges_as_the_layer_of_defects_shifts_them_eV": {"valence": -3.3, "conduction": 0.29}, "peaks_that_it_adds_in_that_gap": "none found", "bader_electrons_gained_by_the_electrode": 0.26, "bader_charges": {"H289": -0.61, "Ti105": 1.66, "Zr130": 2.27, "Zr136": 2.38}, "their_changes_from_the_clean_stack": {"Ti105": -0.11, "Zr130": -0.15, "Zr136": -0.1}, "spin_on_the_near_atoms_muB": 0.0, "shift_of_the_oxide's_bands_eV_by_distance_from_that_interface": {"5 Å": -0.03, "8 Å": -0.03, "11 Å": -0.03, "14 Å": -0.02, "17 Å": -0.01}}}, "in_a_second_code": {"about": "r²SCAN single points in VASP at 600 eV, on the same structures and 2×2×1 mesh, with and without spin, and with its own molecules' energies and our DFT code's step to the denser mesh.", "formation_energy_eV": 5.08, "shift_of_the_barrier_eV": -0.06}, "run_times": ["search of the defect's forms with the learned potential PET-MAD (288 atoms): 222 s on 16 vCPUs (AMD EPYC).", "relaxation with r²SCAN in our DFT code (288 atoms): 156 s on 16 vCPUs (AMD EPYC).", "single point with r²SCAN in our DFT code, 5 runs (288 atoms): 542 to 1,408 s each on 32 vCPUs (AMD EPYC, AMD EPYC 9755).", "relaxation with r²SCAN in our DFT code, 4 runs (288 atoms): 339 to 1,007 s each on 32 vCPUs (AMD EPYC, AMD EPYC 9755).", "relaxations with a learned potential, and not DFT (288 atoms): 15 s on one shared H100.", "single point with HSE06 in our DFT code (288 atoms): 288 s on one H200.", "run in our DFT code that needed a larger machine (288 atoms): 4,340 s on 60 vCPUs (Intel Xeon).", "single point with HSE06 in our DFT code (288 atoms): 286 s on one H100.", "single point with LAK in our DFT code, 2 runs (288 atoms): 827 to 1,362 s each on 32 vCPUs (AMD EPYC, Intel Xeon).", "single point with PBEsol in our DFT code, 2 runs (288 atoms): 513 to 1,945 s each on 32 vCPUs (AMD EPYC, AMD EPYC 9755)."]}